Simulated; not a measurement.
{"formula": "Ba3Cr2O8", "space_group": "C2", "property": "relaxed structure and ground state", "method": {"name": "PBE+U (U = 2.8 eV on Cr)", "program": "dft", "in_general": "The crystal is relaxed with density functional theory in a plane-wave PAW code, using PBE+U, with spin. That is PBE, a GGA functional, with Dudarev's U of 2.4 eV on V, 2.8 eV on Cr, 3.9 eV on Mn, 3.5 eV on Fe, 3.32 eV on Co, 6.2 eV on Ni, 4.38 eV on Mo and 6.2 eV on W. DFT starts from a learned potential's guess (PET-MAD or PET-OMat) where that lies near the starting structure, and from the starting structure too where the guess goes far. A few collinear magnetic orders are tried wherever a moment survives, and the relaxation keeps the starting symmetry unless such an order, or an order of the orbitals, lowers it. All this is at 0 K, for perfectly ordered crystals, without zero-point energy, spin–orbit coupling or long-range dispersion forces. Each U acts on the metal's d orbitals, made orthogonal to its neighbours' orbitals. The values are those that Wang et al. use (2021, Sci. Rep. 11, 15496), but we refitted V's, Cr's and Fe's to measured enthalpies, since theirs act on other orbitals and are too strong on these. With a U the d electrons can settle in several states. So where a magnetic ion's electrons have a choice of orbitals, or a magnet has little or no gap, the DFT code searches for the lowest state within the cell. Where its orbitals have less symmetry than the crystal, the atoms are free to follow.", "caveats": ["The reference energies of O₂, F₂, Cl₂ and each metal with a U, and most values of U, were fitted to measured formation enthalpies, which may have included this crystal's."]}, "caution": "Some of these results are doubtful; see the notes after them.", "structure": {"cell": {"a": 10.071, "b": 5.814, "c": 7.893, "beta": 114.97}, "sites": [["Ba", "2a", 0, 0, 0], ["Ba", "4c", 0.2061, 0.9711, 0.6188], ["Cr", "4c", 0.0931, 0.4717, 0.78], ["O", "4c", 0.0109, 0.7157, 0.2972], ["O", "4c", 0.0182, 0.2352, 0.3085], ["O", "4c", 0.1711, 0.4357, 0.0151], ["O", "4c", 0.2266, 0.4786, 0.6978]], "relaxed_in": "PBE+U (U = 2.8 eV on Cr)", "starting_structure": "a measured one from the Crystallography Open Database", "before_relaxation": {"space_group": "R-3m", "cell": {"a": 5.745, "c": 21.388}, "sites": [["Ba", "3a", 0, 0, 0], ["Ba", "6c", 0, 0, 0.2059], ["Cr", "6c", 0, 0, 0.407], ["O", "6c", 0, 0, 0.3287], ["O", "18h", 0.1617, 0.8383, 0.5654]]}}, "values": {"volume_Å3_per_atom": 16.11, "density_g_per_cm3": 5.1, "formation_energy_eV_per_atom": -2.65, "band_gap_eV": 0.59, "least_direct_gap_eV": 0.63, "magnetic_order": "ferromagnetic", "net_spin_moment_μB_per_formula_unit": 2.0, "largest_atomic_spin_moment_μB": 0.77}, "measured": ["Measured at an unlisted temperature, in space group R-3m: a = 5.745 Å and c = 21.388 Å (Aczel et al., Acta Crystallographica E, 2007; COD 2216715). The relaxed volume is 2.8% larger. The relaxed crystal is less symmetric than the measured one: its cell's shape differs by strains of up to 0.6%, and its atoms are displaced by up to 0.20 Å."], "notes_on_the_results": {"notes": ["Relaxed Ba₃Cr₂O₈: space group C2, 13 atoms in the primitive cell, 16.11 Å³ per atom, 5.10 g/cm³", "The crystal began in space group R-3m with 13 atoms in the primitive cell, and lost some of that symmetry.", "Neighbours: Ba1 has 12 O at 2.73 to 3.68 Å and 2 Cr at 3.58 Å. Ba2 has 10 O at 2.63 to 3.01 Å. Cr has 4 O (1 at 1.69 and 3 at 1.72 Å) [CrO₄ tetrahedron, angles 105 to 115°]. O1, O2 and O4 have 1 Cr at 1.72 Å and 4 Ba at 2.73 to 3.01 Å. O3 has 1 Cr at 1.69 Å and 4 Ba (1 at 2.63 and 3 at 3.04 to 3.68 Å). The shortest Ba–Cr distance is 3.54 Å and Ba–Ba 3.76 Å.", "Formation energy: −2.650 eV per atom, from bcc Ba (space group Im-3m), Cr's fitted energy and O₂'s fitted energy.", "Magnetism: ferromagnetic, with a net moment of 2.00 μB per formula unit (μ₀M = 0.111 T). The moments within atomic spheres, whose radii are about 0.4 of each atom's shortest bond and so grow with it, are Cr 0.77 μB.", "This is the lowest state found from 11 collinear starts. On the structure relaxed from parallel spins, rougher runs with fewer k-points give the states these energies in meV per Cr, by the share of Cr–Cr pairs that are opposed: parallel, 0; none at 4.01 Å, none at 4.59 Å and all at 4.61 Å, +1.1; none at 4.01 Å, all at 4.59 Å and all at 4.61 Å, +1.2; none at 4.01 Å, all at 4.59 Å and none at 4.61 Å, +1.3; all at 4.01 Å, none at 4.59 Å and none at 4.61 Å, +2.6. With the full k-points, and relaxed only where that promised a gain, the best other state lies 1.1 meV per Cr higher. The list leaves out further states, from +2.5 up.", "Occupations of the d shells' natural orbitals, out of 1 for each spin, with U = 2.8 eV on Cr: Cr, majority 0.97, 0.44 × 2, 0.42, 0.40 and minority 0.39, 0.38, 0.36, 0.34, 0.27.", "These electrons may settle in several states, and this is the lowest that a search found in this cell. Their orbitals have less symmetry than the starting structure, and the atoms were free to follow. A run that starts from free atoms' orbitals, with high parallel spins, ends instead in a metal. That lies 15 meV per atom above the lowest state that a search of the orbitals finds, with both on a starting guess that a learned potential had relaxed and DFT hadn't.", "Band gap (PBE+U): 0.59 eV, indirect, from the zone-boundary point k = (0.5, 0.5, 0) to a point near k = (0.52, 0.29, −0.66). Both edges belong to the majority spin. The least direct gap within one spin is 0.63 eV, at the zone-boundary point k = (0.5, 0.5, 0). Here k is in the reciprocal axes of the conventional cell."]}, "run_times": {"this_calculation": ["PBE+U single point, 21 runs: from 7 s (13 atoms, 60 k-points, light settings) to 38 s (13 atoms, 4×4×4 k-mesh, spin-polarised) on 4 vCPUs, summing to 6.9 min.", "PBE+U single point, 8 runs (spin-polarised): from 16 s (13 atoms, 200 k-points) to 5.4 min (52 atoms, 60 k-points) on 16 vCPUs (AMD EPYC), summing to 9.3 min.", "PBE+U search for the lowest filling of the orbitals, 3 runs (13 atoms, spin-polarised, light settings): from 7 s to 82 s (both of those: 12 k-points) on 4 vCPUs (AMD EPYC), summing to 2.7 min.", "PBE+U relaxation, 3 runs (13 atoms, spin-polarised): from 22 s (100 k-points, 6 steps) to 1.8 min (96 k-points, 16 steps) on 16 vCPUs (AMD EPYC), summing to 2.8 min.", "PBE+U single point with band energies, 2 runs (13 atoms, 240 k-points, spin-polarised): 21 s (bands at 22 k-points) and 32 s (bands at 174 k-points) on 16 vCPUs (AMD EPYC).", "Together these used 4.1 vCPU-hours."]}}